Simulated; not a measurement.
{"formula": "Cs3SiF7", "space_group": "P4/mbm", "property": "relaxed structure and formation energy", "method": {"name": "r²SCAN", "program": "dft", "known_error": "On oxides and halides in our tests, it missed measured formation enthalpies by 0.07 eV per atom and volumes by 1% on average. Its competing phases and elements may have used one too. Put on one zero, their energies agreed within 0.13 meV per atom in nine of ten, but about one magnetic run in fifty ended in another state."}, "notes": ["A learned potential took the relaxation's first steps, and DFT finished it. No distortion of lower symmetry was looked for, except any that an order of spins or orbitals brings, so the crystal may be unstable against one.", "The hull is built from a list of measured and predicted phases of these elements, in the same method. Most of those were relaxed by a learned potential and then loosely by DFT, which in a few left the potential's cell as it was.", "A label such as Cs1 counts that element's sites, in the structure's order.", "The formation energy is relative to bcc Cs, diamond Si and F₂ molecules.", "Our list of phases has no other structure of this formula, so none was compared.", "The gap of a halide in r²SCAN is typically 25 to 35% too narrow, by our tests."], "values": {"formation_energy_eV_per_atom": -3.332, "energy_above_hull_meV_per_atom": 0, "cohesive_energy_eV_per_atom": 4.5, "band_gap_eV": 6.76, "gap_is_direct": true, "least_direct_gap_eV": 6.76, "density_g_per_cm3": 4.42, "volume_Å3_per_atom": 19.13, "magnetic_order": "none", "dimensions_of_bonding": 3, "is_polar": false, "nearest_neighbours_Å": {"Si–F": 1.7, "Cs–F": 2.99}, "neighbours": {"Cs1": "14 F (2 at 3.09, 4 at 3.16 and 8 at 3.60 Å)", "Cs2": "10 F at 2.99 to 3.18 Å", "Si": "6 F at 1.70 Å [SiF₆ octahedron]", "F1": "6 Cs (4 at 2.99 and 2 at 3.09 Å)", "F2": "1 Si at 1.70 Å and 4 Cs (2 at 3.14 and 2 at 3.16 Å)", "F3": "1 Si at 1.70 Å and 5 Cs (1 at 3.03, 2 at 3.18 and 2 at 3.60 Å)"}, "shortest_distances_of_other_pairs_Å": {"Cs–Si": 3.83}, "lowest_mixture_of_other_formulas": [{"formula": "Cs2SiF6", "space_group": "Fm-3m", "share_of_atoms": 0.818, "formation_energy_eV_per_atom": -3.43, "structure_is_from": "the Materials Project"}, {"formula": "CsF", "space_group": "Fm-3m", "share_of_atoms": 0.182, "formation_energy_eV_per_atom": -2.856, "structure_is_from": "the Materials Project"}], "energy_above_that_mixture_meV_per_atom": -6}, "measured": ["Measured at an unlisted temperature: a = 8.306 Å and c = 6.170 Å (Hofmann and Hoppe, Zeitschrift für anorganische und allgemeine Chemie 458, 151, 1979; COD 1531490). The relaxed volume is 1.1% smaller. In the measured cell, the relaxed fractional coordinates put every atom within 0.02 Å of its measured place.", "Measured: volume 19.35 Å³/atom (diffraction)."], "structure": {"cell": {"a": 8.256, "c": 6.175}, "sites": [["Cs", "2a", 0, 0, 0], ["Cs", "4h", 0.1935, 0.6935, 0.5], ["Si", "2d", 0, 0.5, 0], ["F", "2b", 0, 0, 0.5], ["F", "4g", 0.1452, 0.6452, 0], ["F", "8k", 0.3973, 0.8973, 0.1953]], "relaxed_in": "r²SCAN", "before_relaxation": {"source": "a measured one from the Crystallography Open Database", "space_group": "P4/mbm", "cell": {"a": 8.306, "c": 6.17}, "sites": [["Cs", "2a", 0, 0, 0], ["Cs", "4h", 0.195, 0.695, 0.5], ["Si", "2d", 0, 0.5, 0], ["F", "2b", 0, 0, 0.5], ["F", "4g", 0.1468, 0.6468, 0], ["F", "8k", 0.3962, 0.8962, 0.1976]]}}, "notes_on_the_results": {"notes": ["The relaxed crystal is itself among the listed phases, one from the Materials Project, and the Materials Project or the COD lists a sample in its space group.", "No moments survive from a start with parallel spins.", "The band gap is direct, at Γ."]}, "run_times": {"relaxation_and_ground_state": ["r²SCAN single point, 2 runs (22 atoms): 16 s (24 k-points, spin-polarised) and 20 s (96 k-points) on 4 vCPUs (AMD EPYC).", "r²SCAN relaxation (22 atoms, 24 k-points, 5 steps): 24 s on 4 vCPUs (AMD EPYC).", "r²SCAN single point with band energies (22 atoms, 24 k-points, bands at 58 k-points): 15 s on 16 vCPUs (AMD EPYC).", "r²SCAN single point with band energies (22 atoms, 24 k-points, bands at 5 k-points): 12 s on 4 vCPUs (AMD EPYC).", "Together these used 8.8 vCPU-minutes."]}}